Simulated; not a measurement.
{"formula": "WSe2", "space_group": "P6_3/mmc", "property": "Seebeck coefficient against doping and temperature", "of": {"carriers": "electrons"}, "method": {"name": "Boltzmann equation at a constant relaxation time, on r²SCAN's bands with spin–orbit coupling and without rVV10", "program": "The DFT code and BoltzTraP2 26.3.1", "known_error": "In our only tests with gaps over 1 eV in r²SCAN, on three oxides and TiCoSb, whose gaps reach 2.2 eV, it fell short of all 14 measured coefficients, typically by a third. Our checks add no k-points between the lines that a note describes, so a value can occasionally be off by several times what they show, above all where many bands cross near an edge, as in a supercell."}, "notes": ["Each mass is that of one parabolic band with as many electrons and the same conductivity or Seebeck coefficient. Those are of the electrons alone, and count the undoped crystal's own among them.", "The values without an axis are for grains of all orientations side by side.", "While one sign of carrier conducts, the coefficient depends on how the relaxation time changes with energy, and not on its length. The second set of values has scattering in proportion to the density of states, which in doped crystals missed measurements by more, nearly always falling short, and sometimes had the wrong sign.", "Doping only moves the Fermi level in the static crystal's bands, which is crude at 10²¹ per cm³. Phonon drag and polarons are left out, and whether the crystal can be so doped or so heated isn't calculated.", "The remaining notes are on the crystal's structure and ground state.", "The gap in r²SCAN+rVV10 is typically 20 to 30% too narrow, by our tests."], "caution": "Some of these results are doubtful; see the notes after them.", "structure": {"cell": {"a": 3.3, "c": 13.15}, "sites": [["W", "2c", "1/3", "2/3", 0.25], ["Se", "4f", "1/3", "2/3", 0.6233]], "relaxed_in": "r²SCAN+rVV10", "starting_structure": "a measured one from the Crystallography Open Database"}, "values": {"net_doping_per_cm3": [1e+18, 1e+19, 1e+20, 1e+21], "seebeck_coefficient_microvolt_per_K": {"300 K": [-563, -366, -179, -59], "600 K": [-660, -462, -269, -112], "900 K": [-656, -521, -326, -151]}, "seebeck_coefficient_with_scattering_by_density_of_states_microvolt_per_K": {"300 K": [-514, -317, -136, -13], "600 K": [-599, -401, -208, -49], "900 K": [-525, -451, -257, -84]}, "seebeck_coefficient_by_axis_microvolt_per_K": {"a": {"300 K": [-564, -366, -180, -65], "600 K": [-666, -468, -275, -122], "900 K": [-658, -530, -336, -160]}, "c": {"300 K": [-561, -364, -177, -45], "600 K": [-648, -450, -255, -86], "900 K": [-651, -499, -304, -124]}}, "conductivity_over_relaxation_time_1e18_per_ohm_m_s": {"300 K": [0.052, 0.52, 5.1, 44], "600 K": [0.048, 0.48, 4.7, 41], "900 K": [0.047, 0.43, 4.2, 38]}, "conductivity_over_relaxation_time_by_axis_1e18_per_ohm_m_s": {"a": {"300 K": [0.052, 0.52, 5.1, 46], "600 K": [0.049, 0.49, 4.8, 45], "900 K": [0.05, 0.45, 4.5, 42]}, "c": {"300 K": [0.052, 0.52, 5.1, 40], "600 K": [0.045, 0.45, 4.4, 34], "900 K": [0.04, 0.37, 3.6, 29]}}, "undoped_seebeck_coefficient_microvolt_per_K": {"600 K": -189, "900 K": -110}, "undoped_seebeck_coefficient_with_scattering_by_density_of_states_microvolt_per_K": {"600 K": 292, "900 K": 197}, "undoped_seebeck_coefficient_by_axis_microvolt_per_K": {"a": {"600 K": -130, "900 K": -68}, "c": {"600 K": -339, "900 K": -231}}, "undoped_conductivity_over_relaxation_time_1e18_per_ohm_m_s": {"600 K": 0.00029, "900 K": 0.018}, "undoped_conductivity_over_relaxation_time_by_axis_1e18_per_ohm_m_s": {"a": {"600 K": 0.00031, "900 K": 0.02}, "c": {"600 K": 0.00025, "900 K": 0.014}}, "undoped_carriers_of_each_sign_per_cm3": {"600 K": 3500000000000000.0, "900 K": 2.3e+17}, "fermi_level_above_the_conduction_band_bottom_eV": {"300 K": [-0.1, -0.04, 0.03, 0.19], "600 K": [-0.27, -0.15, -0.02, 0.17], "900 K": [-0.45, -0.28, -0.09, 0.14]}, "conductivity_mass_in_electron_masses": {"300 K": [0.54, 0.54, 0.55, 0.64], "600 K": [0.59, 0.59, 0.6, 0.69], "900 K": [0.66, 0.66, 0.67, 0.75]}, "seebeck_mass_in_electron_masses": {"300 K": [1.7, 1.7, 1.7, 2.0], "600 K": [1.8, 1.8, 1.8, 2.1], "900 K": [1.9, 1.9, 1.9, 2.1]}, "highest_power_factor_over_relaxation_time_1e10_W_per_m_K2_s": {"300 K": 17, "600 K": 52, "900 K": 86}, "doping_at_that_power_factor_per_cm3": {"300 K": 2e+20, "600 K": 9e+20, "900 K": 1e+21}, "seebeck_coefficient_at_that_power_factor_microvolt_per_K": {"300 K": -134, "600 K": -120, "900 K": -151}, "gap_of_these_bands_eV": 1.07}, "ground_state": {"method": "r²SCAN+rVV10", "program": "dft", "energy_above_hull_meV_per_atom": 0, "magnetic_order": "none"}, "notes_on_the_results": {"notes": ["The undoped crystal's own electrons and holes change the coefficient by 10 μV/K or more up to 10¹⁸ per cm³ at 900 K, and the second set's often at heavier doping and lower temperature too. Those values hang on the gap, and on giving electrons and holes the same relaxation time. r²SCAN usually makes a gap too narrow. HSE06 gives these bands a gap of 1.40 eV.", "The bands have a gap of 1.07 eV, against a gap of 1.14 eV without spin–orbit coupling.", "The sums count the calculated bands' states within 1.2 eV of the band edges, with BoltzTraP2's limit on the Fermi function's argument (fd._FD_XMAX) set to 60. For the second set, our script finds the mean squared velocity at each energy in bins of 0.005 meV, on up to eight randomly shifted k-meshes.", "BoltzTraP2 interpolated the bands from 291 k-points that symmetry leaves distinct, and misses further points near the edges by about 1 meV. The crystal's lattice planes lie up to 13.1 Å apart, so each k-point near a band edge was put on a line of 12 across the zone, at right angles to those planes. As a check, the sums were repeated with lines of half as many, and with a Fourier series that is smoother from one line to the next, each time with other random shifts. That changes the given tables of Seebeck coefficients and conductivities by 5% or less, with a coefficient's size taken as at least 86 μV/K and at most 500.", "The undoped values hang on the gap, and the coefficient above all on the assumption that electrons and holes have the same relaxation time. At 600 and 900 K the two sets disagree even in its sign, so the bands alone don't settle it. At 600 K they hold only for a perfect crystal, since a real one's defects can outnumber so few carriers. At 300 K so few carriers cross the gap that they aren't given.", "The highest power factor is sought among the dopings of 10¹⁷ to 10²¹ per cm³ that give the coefficient the carriers' own sign, and leave the Fermi level within 0.5 eV of the gap. At 900 K it is still rising at one of those limits."]}, "run_times": {"this_property": ["r²SCAN single point, 2 runs (6 atoms): 3 s (98 k-points) and 3 s (363 k-points) on 4 vCPUs (AMD EPYC).", "r²SCAN single point with band energies, 2 runs (6 atoms, 98 k-points): 4 s (bands at 27 k-points) and 5 s (bands at 70 k-points) on 4 vCPUs (AMD EPYC).", "r²SCAN+SOC single point with band energies, 3 runs (6 atoms, 98 k-points): from 31 s (bands at 10 k-points) to 8.8 min (bands at 185 k-points) on 4 vCPUs, summing to 10 min.", "r²SCAN+SOC single point with band energies (6 atoms, 98 k-points, bands at 110 k-points): 42 s on 16 vCPUs (AMD EPYC).", "BoltzTraP2, band interpolation and Boltzmann transport, 3 runs (6 atoms, 7 bands): from 14 s (186 irreducible k-points) to 17 s (291 irreducible k-points) on 4 vCPUs (Intel Xeon), summing to 48 s.", "Together these used 56 vCPU-minutes."]}}